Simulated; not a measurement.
{"formula": "Sc2SnTe4", "space_group": "C2/m", "property": "dielectric response", "method": {"name": "r²SCAN perturbation theory for the field, and r²SCAN+rVV10 finite displacements for the vibrations, at 0 K", "program": "dft", "known_error": "In our tests against measurements, in r²SCAN, electronic permittivities were typically 5% off (81 crystals)."}, "caution": "Some of these results are doubtful; see the notes after them.", "structure": {"cell": {"a": 16.125, "b": 4.199, "c": 7.226, "beta": 114.55}, "sites": [["Sc", "4i", 0.259, 0, 0.278], ["Sn", "2a", 0, 0, 0], ["Te", "4i", 0.129, 0, 0.4681], ["Te", "4i", 0.3565, 0, 0.0145]], "relaxed_in": "r²SCAN+rVV10", "starting_structure": "a calculated one from the Alexandria database"}, "values": {"static_permittivity": null, "electronic_permittivity": null, "ionic_permittivity": null, "refractive_index": null, "principal_refractive_indices": null, "birefringence": null, "reflectance_below_the_gap": null, "electronic_polarisability_Å3_per_formula_unit": null, "static_permittivity_tensor": null, "electronic_permittivity_tensor": null, "born_charges_e": null, "infrared_active_frequencies_cm-1": null, "permittivity_that_each_adds": null, "other_optical_frequencies_cm-1": null, "highest_polar_longitudinal_frequency_cm-1": null}, "ground_state": {"method": "r²SCAN+rVV10", "program": "dft", "energy_above_hull_meV_per_atom": 44, "magnetic_order": "none"}, "notes_on_the_results": {"notes": ["The numbers that follow are only as calculated, and are too unsure to count as results. In r²SCAN+rVV10 the gap is only 0.09 eV, under our limit of 0.1 eV, below which the response to a field may not be converged.", "Electronic permittivity ε∞, with the ions held: 14.20 along b, and from 12.29 to 14.69 in the plane of a and c, with a mean of 13.72. Well below the gap and above the vibrations, the mean gives a refractive index of 3.705, and the birefringence is 0.326. The least direct gap is only 0.62 eV in r²SCAN+rVV10, whose gaps are usually too narrow, so the electronic permittivity and the figures that grow with it may be too large. In our tests r²SCAN's ε∞ was 7% above measurement in GaAs, but 29% in Cu₂O, whose band edge has d states.", "Born charges in e, as means over directions: Sc +3.94 (principal values +2.90, +4.34 and +4.58), Sn +4.82 (principal values +2.69, +4.44 and +7.34), Te1 −2.69 (principal values −3.90, −2.64 and −1.53), Te2 −3.66 (principal values −4.43, −4.16 and −2.40).", "Static permittivity, with the ions free and the cell held: 34.7 along b, and from 21.4 to 52.0 in the plane of a and c, with a mean of 36.0. Of the 22.3 that the ions add to the mean permittivity, 8.76 comes from the vibration at 66 cm⁻¹ (kinetic energy 63% Sn and 34% Te), 3.01 from that at 169 cm⁻¹ (80% Sc and 20% Te) and 2.77 from that at 174 cm⁻¹ (79% Sc and 20% Te). The lowest vibration that adds 0.1 or more is at 57 cm⁻¹ (73% Sn and 21% Te), and adds 1.53. The polar vibrations' mean frequency, weighted by what each adds and taken over inverse squares, is 81 cm⁻¹.", "Optical vibrations at Γ, without the longitudinal shift, run from 57 to 243 cm⁻¹, and number 18. The lowest optical vibration's kinetic energy is 73% Sn and 21% Te, and the highest one's 85% Sc. With the field that a long polar wave brings, the highest frequency in any direction is 256 cm⁻¹.", "Spin–orbit coupling closes the gap in r²SCAN+rVV10, so these values, which leave it out, may be far off.", "The remaining notes are on the crystal's structure and ground state.", "In r²SCAN+rVV10, a gap as narrow as this crystal's is often half the real one, or less."]}, "run_times": {"this_property": ["r²SCAN+rVV10 finite-difference Γ-point phonons with their ground state (7 atoms, 200 k-points): 8 s on one H100 GPU.", "r²SCAN DFPT permittivity and Born charges with their ground state (7 atoms, 200 k-points, 945-point k-mesh for the density and further k-points of its own for the field's response): 7 s on one H100 GPU.", "Together these used 15 s of an H100."]}}